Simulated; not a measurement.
{"formula": "ScCu4Al", "space_group": "F-43m", "property": "orbital make-up of the electronic states", "method": {"name": "r²SCAN, with Löwdin's projections of the states", "program": "our DFT code", "known_error": "In our tests on 61 crystals, our DFT code and VASP agreed within 0.05 eV on a centre and 1 point on a share nine times in ten, but another choice of orbitals often changes a share by 10 to 60% of itself, and typically moves a centre by 0.1 eV, or by 0.3 for an early metal's d and 0.7 for a metal's p."}, "notes": ["Our DFT code projects the states on free atoms' orbitals, made orthogonal by Löwdin's method, and our own script averages over energy, so counts and shares are approximate.", "A shell's centre is the mean energy of the middle 80% of its filled states, over all its element's atoms, and its marks are the means around their 10% and 90% points. Its count includes its share of the bonds, so a formally empty shell has one too.", "Energies are from the Fermi level, and states are counted down to −12 eV, or −17 for Sc 3d and Al 3p. A shell may have gaps between its marks, so its centre is a mean and needn't be a level. Weight in a distant band can pull a mark far out, and the centre too.", "Densities of states are of both spins, and are converged to about 5%, except beside narrow peaks and in dips. Those at the Fermi level are averaged over about 0.1 eV, so beside a steep edge they take in its tail.", "The rest of the states lies in shells that aren't named, such as most elements' outer s, or in no orbital, as between the atoms. Most metals' empty p shells aren't projected on, so their neighbours' counts and shares take in part of that weight.", "The d shell of Sc is wide enough to take in part of the neighbours' states, so its weight in the filled states and at the Fermi level can be too high."], "values": {"filled_shells": {"Sc 3d": {"electrons_per_atom": 1.9, "centre_eV": -2.58, "lower_mark_eV": -5.6, "upper_mark_eV": -0.4}, "Cu 3d": {"electrons_per_atom": 9.7, "centre_eV": -3.34, "lower_mark_eV": -4.6, "upper_mark_eV": -2.1}, "Al 3p": {"electrons_per_atom": 3.0, "centre_eV": -2.93, "lower_mark_eV": -6.3, "upper_mark_eV": -0.4}}, "states_at_the_fermi_level_per_eV_per_atom": 0.12, "mean_states_per_eV_per_atom_in_ranges_from_the_fermi_level": {"−1.5 to 0 eV": 0.47, "−0.3 to 0 eV": 0.26, "0 to 0.3 eV": 0.082, "0 to 1.5 eV": 0.44}, "shares_at_the_fermi_level_percent": {"Sc 3d": 32, "Al 3p": 32, "Cu 3d": 19, "the rest": 18}, "states_at_the_fermi_level_per_eV_per_atom_of_its_element": {"Sc 3d": 0.22, "Cu 3d": 0.033, "Al 3p": 0.22}}, "structure": {"cell": {"a": 6.893}, "sites": [["Sc", "4a", 0, 0, 0], ["Cu", "16e", 0.6247, 0.6247, 0.6247], ["Al", "4c", 0.25, 0.25, 0.25]], "relaxed_in": "r²SCAN", "starting_structure": "a calculated one from the Alexandria database"}, "ground_state": {"method": "r²SCAN", "program": "our DFT code", "energy_above_hull_meV_per_atom": 0, "magnetic_order": "none"}, "notes_on_the_results": {"notes": ["Within 1.5 eV of the Fermi level the density of states, per eV and atom and averaged over about 0.1 eV, is highest (0.83) at +1.05 eV. Within 1.5 eV of the Fermi level it is lowest (0.074) at +0.10 eV."]}, "run_times": {"this_property": ["Our DFT code, r²SCAN single point with density of states (6 atoms, 9×9×9 k-mesh, 17×17×17 k-mesh for the density of states): 19 s on 4 vCPUs (AMD EPYC)."]}}